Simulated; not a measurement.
{"formula": "La5Au", "space_group": "P4/mmm", "property": "a calculation that gave no result", "of": {"calculation": "a calculation of field gradients", "settings": {"element": "Au", "spin_orbit": false}}, "method": {"name": "a calculation of field gradients, for the crystal as relaxed in r²SCAN", "program": "dft"}, "notes": ["The remaining notes are on the crystal's structure and ground state.", "r²SCAN can give a metal moments that are too large, or that the real one lacks, and can choose the wrong order."], "structure": {"cell": {"a": 3.823, "c": 14.206}, "sites": [["La", "1a", 0, 0, 0], ["La", "2g", 0, 0, 0.3729], ["La", "2h", 0.5, 0.5, 0.1838], ["Au", "1d", 0.5, 0.5, 0.5]], "relaxed_in": "r²SCAN", "starting_structure": "a calculated one from the Alexandria database"}, "ground_state": {"method": "r²SCAN", "program": "dft", "energy_above_hull_meV_per_atom": 14, "magnetic_order": "antiferromagnetic"}, "notes_on_the_results": {"notes": ["The electrons settled in another state when they were calculated again."]}, "run_times": {"this_calculation": ["r²SCAN single point with electric field gradients, 2 runs (6 atoms, 1,800 k-points, spin-polarised, 800 eV cutoff): 4.9 to 5.7 min each on 16 vCPUs (AMD EPYC)."]}}